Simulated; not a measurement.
{"formula": "HfTiS6", "space_group": "Pm", "property": "second-order optical susceptibility", "method": {"name": "r²SCAN perturbation theory to third order, for the electrons at low frequency with the ions held, on the structure from r²SCAN+rVV10", "program": "The DFT code, with our own scripts for the figures over directions", "known_error": "In our tests on CdTe, ZnGeP₂, GaAs and ZnO, whose gaps in r²SCAN are under 1.5 eV, the largest entries were 1.2, 1.2, 1.35 and 3.2 times those measured with infrared light (ZnO's by Zu et al., arXiv:2304.14532), and a smaller entry was far rougher."}, "notes": ["The response has local fields but no excitons, and keeps r²SCAN's own gap, which is about 0.9 eV on its k-mesh, though a mesh can miss the band edges.", "d is half of χ⁽²⁾, in Voigt's notation with x along a, y along b and z normal to both. Symmetry, and Kleinman's at low frequency, gives the entries that aren't listed, and all change sign in the inverted crystal.", "A powder's d is Kurtz and Perry's root mean square over orientations, which ignores phase matching. The largest d is a size, without its sign.", "The values leave out spin–orbit coupling."], "caution": "The crystal's structure or ground state is in some doubt; see the notes after the results.", "structure": {"cell": {"a": 5.057, "b": 3.504, "c": 8.9, "beta": 97.42}, "sites": [["Hf", "1a", 0, 0, 0], ["Ti", "1b", 0.4307, 0.5, 0.693], ["S", "1a", 0.1906, 0, 0.5274], ["S", "1a", 0.4762, 0, 0.8937], ["S", "1a", 0.5918, 0, 0.525], ["S", "1b", 0.2493, 0.5, 0.1775], ["S", "1b", 0.8384, 0.5, 0.1812], ["S", "1b", 0.952, 0.5, 0.7899]], "relaxed_in": "r²SCAN+rVV10", "starting_structure": "a calculated one from the Open Quantum Materials Database"}, "values": {"powder_d_pm_per_V": 20.0, "largest_d_with_pump_and_harmonic_polarised_alike_pm_per_V": 32.0, "light_polarised_for_that_d": "at θ = 1° from z and φ = 180° from x", "d_pm_per_V": {"d33": -32.0, "d32": 24.2, "d31": 13.5, "d11": -3.12, "d13": 1.14, "d12": -0.87}, "refractive_indices_for_light_polarised": {"along z": 2.415, "along a": 2.915, "along b": 3.177}, "miller_ratio_pm_per_V": 0.055}, "ground_state": {"method": "r²SCAN+rVV10", "program": "dft", "energy_above_hull_meV_per_atom": 11, "magnetic_order": "none"}, "notes_on_the_results": {"notes": ["Miller's ratio is the powder's d over the cube of the mean linear susceptibility. The run bounds its own numerical error at 0.07 pm/V in an entry of d.", "The remaining notes are on the crystal's structure and ground state.", "At its size, the gap in r²SCAN+rVV10 is typically 20 to 40% too narrow, by our tests, and can be under half the real one."]}, "run_times": {"this_property": ["r²SCAN DFPT Raman tensors and χ⁽²⁾ with their ground state (8 atoms, 105 k-points, 480-point k-mesh for the density and further k-points of its own for the field's response): 5.2 min on 16 vCPUs (AMD EPYC)."]}}